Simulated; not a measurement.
{"formula": "Sc6RuAs2", "space_group": "P-62m", "property": "orbital make-up of the electronic states", "method": {"name": "r²SCAN, with Löwdin's projections of the states", "program": "our DFT code", "known_error": "In our tests on 61 crystals, our DFT code and VASP agreed within 0.05 eV on a centre and 1 point on a share nine times in ten, but another choice of orbitals often changes a share by 10 to 60% of itself, and typically moves a centre by 0.1 eV, or by 0.3 for an early metal's d and 0.7 for a metal's p."}, "notes": ["Our DFT code projects the states on free atoms' orbitals, made orthogonal by Löwdin's method, and our own script averages over energy, so counts and shares are approximate.", "A shell's centre is the mean energy of the middle 80% of its filled states, over all its element's atoms, and its marks are the means around their 10% and 90% points. Its count includes its share of the bonds, so a formally empty shell has one too.", "Energies are from the Fermi level, and states are counted down to −12 eV, or −17 for Sc 3d, As 4s and As 4p. A shell may have gaps between its marks, so its centre is a mean and needn't be a level. Weight in a distant band can pull a mark far out, and the centre too.", "Densities of states are of both spins, and are converged to about 5%, except beside narrow peaks and in dips. Those at the Fermi level are averaged over about 0.1 eV, so beside a steep edge they take in its tail.", "The rest of the states lies in shells that aren't named, such as most elements' outer s, or in no orbital, as between the atoms. Most metals' empty p shells aren't projected on, so their neighbours' counts and shares take in part of that weight.", "The d shell of Sc is wide enough to take in part of the neighbours' states, so its weight in the filled states and at the Fermi level can be too high."], "caution": "The crystal's structure or ground state is in some doubt; see the notes after the results.", "values": {"filled_shells": {"Sc 3d": {"electrons_per_atom": 1.8, "centre_eV": -1.86, "lower_mark_eV": -4.5, "upper_mark_eV": -0.2}, "Ru 4d": {"electrons_per_atom": 7.5, "centre_eV": -2.55, "lower_mark_eV": -3.2, "upper_mark_eV": -2.0}, "As 4s": {"electrons_per_atom": 1.6, "centre_eV": -11.57, "lower_mark_eV": -11.9, "upper_mark_eV": -10.0}, "As 4p": {"electrons_per_atom": 4.1, "centre_eV": -3.63, "lower_mark_eV": -4.9, "upper_mark_eV": -2.1}}, "states_at_the_fermi_level_per_eV_per_atom": 0.69, "mean_states_per_eV_per_atom_in_ranges_from_the_fermi_level": {"−1.5 to 0 eV": 0.58, "−0.3 to 0 eV": 0.64, "0 to 0.3 eV": 1.01, "0 to 1.5 eV": 0.99}, "shares_at_the_fermi_level_percent": {"Sc 3d": 82, "Ru 4d": 6, "As 4p": 2, "the rest": 10}, "states_at_the_fermi_level_per_eV_per_atom_of_its_element": {"Sc 3d": 0.84, "Ru 4d": 0.37, "As 4s": 0.007, "As 4p": 0.061}}, "structure": {"cell": {"a": 7.337, "c": 3.889}, "sites": [["Sc", "3f", 0.406, 0, 0], ["Sc", "3g", 0.7546, 0, 0.5], ["Ru", "1a", 0, 0, 0], ["As", "2d", "1/3", "2/3", 0.5]], "relaxed_in": "r²SCAN", "starting_structure": "a calculated one from the Open Quantum Materials Database"}, "ground_state": {"method": "r²SCAN", "program": "our DFT code", "energy_above_hull_meV_per_atom": 18, "magnetic_order": "ferromagnetic", "kind_of_order_is_decided_in_this_method": false}, "notes_on_the_results": {"notes": ["Within 1.5 eV of the Fermi level the density of states, per eV and atom and averaged over about 0.1 eV, is highest (1.40) at +0.70 eV. It stays above half of that from +0.03 to +0.97 eV. Within 1.5 eV of the Fermi level it is lowest (0.16) at the lower end of that range.", "The remaining notes are on the crystal's structure and ground state.", "The magnetic order is undecided, since the lowest states are too close to rank with confidence. DFT often gives a metal weak moments that the real one lacks, so this one's may not be real.", "In its magnetic order, a distortion shifts atoms by up to 0.08 Å, which is averaged out in the structure that is given."]}, "run_times": {"this_property": ["Our DFT code, r²SCAN single point with density of states (9 atoms, 324 k-points, 2,057-point k-mesh for the density of states, spin-polarised): 2.0 min on 16 vCPUs (AMD EPYC)."]}}